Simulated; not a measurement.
{"material": "Hf0.5Zr0.5O2 with Sc on 12.5% of the cation sites and compensating vacancies on 3.12% of the O sites, as a (001) film at 0% biaxial strain", "wanted": "its permittivity, stiffness and piezoelectric constants", "series": ["Hf0.5Zr0.5O2 with 2n Sc on cation sites and n anion vacancies, in a cell of 32 formula units, as a (001) film at 0% strain: the number n changes", "Hf0.5Zr0.5O2 with 4 X on cation sites and 2 anion vacancies, in a cell of 32 formula units, as a (001) film at 0% strain: the element X changes", "Fluorite oxides with 4 Sc on cation sites and 2 anion vacancies, in a cell of 32 formula units, as a (001) film at 0% strain: the host changes", "Hf0.5Zr0.5O2 with 4 Sc on cation sites and 2 anion vacancies, in a cell of 32 formula units, as a (001) film: the strain changes"], "method": "Plane-wave PAW DFT in our DFT code, at 0 K, in a neutral periodic cell of 32 formula units, Hf14Zr14Sc4O62, with a smooth cutoff centred at 570 eV (510 in HSE06). Structures were searched with the learned potential PET-MAD, and relaxed on the forces of r²SCAN+rVV10. The cations are in one fixed quasi-random arrangement. Vacancies and guest anions are on the lowest sites that a search of each stress-free phase found. The search for the tetragonal phase leans against forms in which Hf and Zr lose their eighth bond, so such a form can lie lower. The film is a bulk cell with no surfaces, whose plane is held at this strain from the same composition's stress-free polar phase (positive is tensile). It can stretch and shear out of that plane. The other phases are clamped to that plane, each in the lowest of the orientations that fit it best. One that wasn't found may last in an orientation that fits less well. Values in r²SCAN, PBEsol and LDA are each relaxed again in that functional, on its own lattice. Gaps are between the last filled and the first empty level on four k-points that include Γ, after a search for lower electronic states, and HSE06's are on the r²SCAN+rVV10 structures. Optical permittivities and Born charges are by perturbation theory, on k-points that our DFT code refines. The ions' harmonic response, the stiffness and the Berry phases are by finite differences on the k-point (¼, ¼, ¼).", "definitions": "Permittivities are relative and at fixed strain, stiffnesses are at fixed field, and piezoelectric constants are the proper ones. All are those of one domain, with no part from moving walls, hopping defects or a change of phase. Axes 1, 2 and 3 are x, y and z, which lie along or near each cell's a, b and c. In the polar phase a is the long axis, and c points along the polarisation as counted from the fluorite structure. The tetragonal phase has a cell like the fluorite's, and its fourfold axis is that of its largest shift, which is usually a. d33f is along the normal of the film, with the plane across it clamped. A mean is a third of the trace. Stiffnesses are the slopes of the stress in the strained state, and C13 is that of σ3. The effective polar frequency is that at which one vibration with all the Born charges' strength would give the ions' part of the permittivity. The shifts are means along axis 3, for a field or a strain along it, and linearity is tested only there. Coordinations are Hoppe's effective ones.", "known_errors": ["Mean errors of r²SCAN+rVV10 against measurements at room temperature, with marks that were set beforehand: monoclinic and polar fluorites' static permittivity, 17% on 4 values (mark 25%); bulk yttria-stabilised zirconia's static permittivity, 21% on 4 values (mark 20%) and 44% on 1 change with doping, which misses; doped tetragonal and cubic films' static permittivity, 41% on 6 values (mark 25%), which misses; yttria-stabilised zirconia's optical permittivity, 9% on 1 value (mark 10%).", "For HfO2 and its alloys alone, the sizes were off by these amounts: static permittivity −31 to +145% (8 values).", "For ZrO2 and its alloys alone, the sizes were off by these amounts: static permittivity −11 to +27% (6 values); optical permittivity +9% (1 value).", "Laboratories differ by up to about half on these permittivities. Stiffnesses, piezoelectric constants, strained films and uncompensated vacancies weren't checked against measurements.", "Against denser k-meshes, in one or two doped cells, the semilocal permittivities, stiffnesses and e33 moved by 0.2% at most, and the shears' e by under 2%, but the one k-point splits tetragonal HfO2's two equal principal values by up to 6%.", "In 16 polar cells VASP, along our DFT code's patterns of shifts, differed on average by 2.9% in the ions' part of ε33, 3.7% in e33 and 0.6% in C33.", "In 3 doped hafnias, the standard deviation between two or three quasi-random arrangements was 0 to 2% in the monoclinic phase's mean static permittivity, 1 to 5% in the polar one's, 18 to 39% in the tetragonal one's and 7 to 43% in e33.", "In 5 doped zirconias, the standard deviation between two or three quasi-random arrangements was 0 to 1% in the monoclinic phase's mean static permittivity, 1 to 10% in the polar one's, 2 to 7% in the tetragonal one's and 3 to 32% in e33."], "doubts": ["Some of these results are doubtful; see the notes after them."], "phases": {"polar orthorhombic (Pca2₁)": {"mean_static_permittivity": {"r²SCAN+rVV10": 27.3, "r²SCAN": 26.6, "PBEsol": 28.1, "LDA": 28.5}, "static_permittivity_normal_to_the_film": {"r²SCAN+rVV10": 37.3, "r²SCAN": 34.2, "PBEsol": 36.7, "LDA": 36.7}, "static_permittivity_11_22_33": {"r²SCAN+rVV10": [20.1, 24.7, 37.3], "r²SCAN": [20.4, 25.3, 34.2], "PBEsol": [21.3, 26.4, 36.7], "LDA": [21.7, 27.2, 36.7]}, "mean_optical_permittivity": {"r²SCAN+rVV10": 4.8, "r²SCAN": 4.78, "PBEsol": 5.22, "LDA": 5.24}, "e33_C_per_m2": {"r²SCAN+rVV10": -0.46, "r²SCAN": -0.57, "PBEsol": -0.6, "LDA": -0.07}, "e31_C_per_m2": {"r²SCAN+rVV10": 0.78, "r²SCAN": -0.24, "PBEsol": 0.42, "LDA": 1.14}, "e32_C_per_m2": {"r²SCAN+rVV10": -1.44, "r²SCAN": -1.37, "PBEsol": -1.3, "LDA": -0.94}, "e15_C_per_m2": {"r²SCAN+rVV10": 0.11, "r²SCAN": 0.0, "PBEsol": 0.07, "LDA": 0.38}, "e24_C_per_m2": {"r²SCAN+rVV10": 0.81, "r²SCAN": 0.73, "PBEsol": 0.81, "LDA": 1.09}, "d33f_pm_per_V": {"r²SCAN+rVV10": -1.02, "r²SCAN": -1.38, "PBEsol": -1.47, "LDA": -0.17}, "C11_C22_C33_GPa": {"r²SCAN+rVV10": [332, 397, 408], "r²SCAN": [328, 390, 402], "PBEsol": [326, 378, 390], "LDA": [354, 420, 423]}, "C23_C13_C12_GPa": {"r²SCAN+rVV10": [135, 109, 145], "r²SCAN": [130, 102, 132], "PBEsol": [130, 109, 138], "LDA": [144, 117, 149]}, "C44_C55_C66_GPa": {"r²SCAN+rVV10": [70, 61, 93], "r²SCAN": [71, 57, 92], "PBEsol": [66, 58, 89], "LDA": [66, 58, 93]}, "gap_eV": {"r²SCAN+rVV10": 4.09, "r²SCAN": 4.11, "PBEsol": 3.64, "LDA": 3.68, "HSE06": 5.24}, "lattice_constants_A": {"r²SCAN+rVV10": [5.216, 5.044, 5.084], "r²SCAN": [5.235, 5.054, 5.096], "PBEsol": [5.209, 5.038, 5.076], "LDA": [5.142, 5.006, 5.033]}, "what_explains_them_in_r²SCAN+rVV10": {"angles_deg": [89.5, 89.9, 90.0], "volume_per_cation_site_A3": 33.44, "density_g_per_cm3": 7.678, "by_element": {"Sc": {"coordination": 6.2, "bond_A": 2.136, "bader_charge_e": 2.12, "mean_born_charge_e": 3.93, "shift_against_O_pm_per_MV_per_cm": 1.77, "shift_against_O_pm_per_percent_of_strain": -0.52}, "Hf": {"coordination": 6.6, "bond_A": 2.126, "bader_charge_e": 2.72, "mean_born_charge_e": 5.19, "shift_against_O_pm_per_MV_per_cm": 1.26, "shift_against_O_pm_per_percent_of_strain": -0.48}, "Zr": {"coordination": 6.5, "bond_A": 2.138, "bader_charge_e": 2.68, "mean_born_charge_e": 5.28, "shift_against_O_pm_per_MV_per_cm": 1.78, "shift_against_O_pm_per_percent_of_strain": -0.45}, "O": {"coordination": 3.4, "bond_A": 2.133, "bader_charge_e": -1.36, "mean_born_charge_e": -2.62}}, "mean_stress_in_the_plane_GPa": 0.0, "anions'_mean_polar_shift_A": 0.221, "vacancies'_and_guest_anions'_sites": [{"what": "anion vacancy", "bonded_sites": ["Hf", "Sc", "Zr"], "nearest_dopant_A": 2.0, "nearest_vacancy_A": 5.8}, {"what": "anion vacancy", "bonded_sites": ["Sc", "Zr", "Zr"], "nearest_dopant_A": 2.2, "nearest_vacancy_A": 5.8}], "effective_polar_frequency_per_cm": 272, "ions'_part_of_the_permittivity_33": {"linear": 32.5, "between fields of ±1 MV/cm": 34.0}, "with_the_ions_clamped": {"e33_C_per_m2": 0.51, "C33_GPa": 443}, "ions'_part_of_e33_C_per_m2": {"linear": -0.97, "between strains of ±0.5%": -0.98}}}, "tetragonal (P4₂/nmc)": {"orientation": "It has its fourfold axis in the film's plane.", "mean_static_permittivity": {"r²SCAN+rVV10": 54.3, "r²SCAN": 36.7, "PBEsol": 39.6, "LDA": 40.7}, "static_permittivity_normal_to_the_film": {"r²SCAN+rVV10": 66.1, "r²SCAN": 44.4, "PBEsol": 45.2, "LDA": 48.4}, "static_permittivity's_principal_values": {"r²SCAN+rVV10": [19.6, 54.6, 88.7], "r²SCAN": [19.2, 35.7, 55.3], "PBEsol": [21.0, 36.4, 61.4], "LDA": [21.2, 48.4, 52.6]}, "mean_optical_permittivity": {"r²SCAN+rVV10": 4.84, "r²SCAN": 4.74, "PBEsol": 5.2, "LDA": 5.3}, "gap_eV": {"r²SCAN+rVV10": 4.52, "r²SCAN": 4.68, "PBEsol": 4.14, "LDA": 4.02, "HSE06": 5.67}, "lattice_constants_A": {"r²SCAN+rVV10": [5.216, 5.044, 5.055], "r²SCAN": [5.235, 5.054, 5.112], "PBEsol": [5.209, 5.038, 5.082], "LDA": [5.142, 5.006, 5.0]}, "share_of_Hf_and_Zr_with_eight_bonds_of_those_that_vacancies_allow": {"r²SCAN+rVV10": 1.0, "r²SCAN": 0.52, "PBEsol": 0.57, "LDA": 1.0}, "what_explains_them_in_r²SCAN+rVV10": {"angles_deg": [90.4, 91.0, 90.0], "volume_per_cation_site_A3": 33.24, "density_g_per_cm3": 7.724, "by_element": {"Sc": {"coordination": 6.1, "bond_A": 2.142, "bader_charge_e": 2.12, "mean_born_charge_e": 3.91, "shift_against_O_pm_per_MV_per_cm": 2.55}, "Hf": {"coordination": 6.6, "bond_A": 2.138, "bader_charge_e": 2.73, "mean_born_charge_e": 5.24, "shift_against_O_pm_per_MV_per_cm": 2.45}, "Zr": {"coordination": 6.5, "bond_A": 2.15, "bader_charge_e": 2.69, "mean_born_charge_e": 5.34, "shift_against_O_pm_per_MV_per_cm": 2.68}, "O": {"coordination": 3.4, "bond_A": 2.144, "bader_charge_e": -1.36, "mean_born_charge_e": -2.64}}, "mean_stress_in_the_plane_GPa": 1.6, "anions'_mean_tetragonal_shift_along_a_b_c_A": [0.24, 0.0, 0.0], "vacancies'_and_guest_anions'_sites": [{"what": "anion vacancy", "bonded_sites": ["Hf", "Hf", "Sc", "Zr"], "nearest_dopant_A": 2.1, "nearest_vacancy_A": 5.7}, {"what": "anion vacancy", "bonded_sites": ["Hf", "Sc", "Sc", "Zr"], "nearest_dopant_A": 2.0, "nearest_vacancy_A": 5.7}], "effective_polar_frequency_per_cm": 184, "ions'_part_of_the_permittivity_33": {"linear": 61.1, "between fields of ±1 MV/cm": 61.5}}}, "monoclinic (P2₁/c)": {"orientation": "It has its long axis (when stress-free) along the film's normal and its twofold axis in the film's plane.", "mean_static_permittivity": {"r²SCAN+rVV10": 17.7, "r²SCAN": 18.1, "PBEsol": 18.6, "LDA": 17.5}, "static_permittivity_normal_to_the_film": {"r²SCAN+rVV10": 15.6, "r²SCAN": 16.0, "PBEsol": 16.3, "LDA": 15.4}, "static_permittivity's_principal_values": {"r²SCAN+rVV10": [15.2, 18.8, 19.0], "r²SCAN": [15.5, 19.2, 19.6], "PBEsol": [15.9, 19.8, 20.0], "LDA": [15.1, 18.5, 19.0]}, "mean_optical_permittivity": {"r²SCAN+rVV10": 4.65, "r²SCAN": 4.62, "PBEsol": 5.04, "LDA": 5.05}, "gap_eV": {"r²SCAN+rVV10": 3.95, "r²SCAN": 3.99, "PBEsol": 3.54, "LDA": 3.48, "HSE06": 5.08}, "lattice_constants_A": {"r²SCAN+rVV10": [5.216, 5.044, 5.28], "r²SCAN": [5.235, 5.054, 5.303], "PBEsol": [5.209, 5.038, 5.283], "LDA": [5.142, 5.006, 5.244]}, "what_explains_them_in_r²SCAN+rVV10": {"angles_deg": [98.7, 90.0, 90.0], "volume_per_cation_site_A3": 34.33, "density_g_per_cm3": 7.479, "by_element": {"Sc": {"coordination": 6.1, "bond_A": 2.119, "bader_charge_e": 2.11, "mean_born_charge_e": 3.88, "shift_against_O_pm_per_MV_per_cm": 0.51}, "Hf": {"coordination": 6.5, "bond_A": 2.115, "bader_charge_e": 2.71, "mean_born_charge_e": 5.12, "shift_against_O_pm_per_MV_per_cm": 0.42}, "Zr": {"coordination": 6.6, "bond_A": 2.132, "bader_charge_e": 2.67, "mean_born_charge_e": 5.18, "shift_against_O_pm_per_MV_per_cm": 0.46}, "O": {"coordination": 3.4, "bond_A": 2.124, "bader_charge_e": -1.35, "mean_born_charge_e": -2.58}}, "mean_stress_in_the_plane_GPa": -1.7, "vacancies'_and_guest_anions'_sites": [{"what": "anion vacancy", "bonded_sites": ["Hf", "Sc", "Zr"], "nearest_dopant_A": 2.0, "nearest_vacancy_A": 3.9}, {"what": "anion vacancy", "bonded_sites": ["Hf", "Hf", "Sc"], "nearest_dopant_A": 2.1, "nearest_vacancy_A": 3.9}], "effective_polar_frequency_per_cm": 353, "ions'_part_of_the_permittivity_33": {"linear": 11.1, "between fields of ±1 MV/cm": 11.1}}}}, "r²SCAN+rVV10_structure_of_the_polar_phase": {"cell_A": [[10.431, 0.0, 0.0], [0.0, 10.088, 0.0], [0.02, 0.088, 10.168]], "fractional_positions": {"Sc": "0.9809 0.9952 0.0001; 0.7726 0.4803 0.7308; 0.4875 0.4892 0.5038; 0.5113 0.2701 0.2701", "Hf": "0.9836 0.9897 0.5053; 0.0176 0.7630 0.2544; 0.9873 0.4936 0.4960; 0.0174 0.2590 0.7525; 0.7342 0.7551 0.5010; 0.7355 0.2578 0.4995; 0.4909 0.7486 0.7260; 0.5129 0.7558 0.2493; 0.4882 0.4843 0.0075; 0.5153 0.2611 0.7535; 0.2709 0.9946 0.2457; 0.2304 0.7580 0.0032; 0.2334 0.7594 0.4986; 0.2350 0.2584 0.0073", "Zr": "0.0119 0.7576 0.7544; 0.9867 0.4985 0.9982; 0.0170 0.2551 0.2490; 0.7571 0.9901 0.7510; 0.7656 0.9948 0.2583; 0.7420 0.7645 0.0160; 0.7636 0.4893 0.2520; 0.7547 0.2628 0.9926; 0.4820 0.9742 0.9742; 0.4869 0.9995 0.4939; 0.2540 0.9977 0.7447; 0.2698 0.4897 0.7555; 0.2681 0.4919 0.2529; 0.2354 0.2610 0.5012", "O": "0.8557 0.8649 0.8794; 0.8787 0.8548 0.6302; 0.8691 0.8549 0.3814; 0.8814 0.8565 0.1319; 0.9039 0.6078 0.8306; 0.8261 0.5906 0.5653; 0.9330 0.5908 0.3188; 0.8142 0.5888 0.0728; 0.8738 0.3606 0.8689; 0.8890 0.3543 0.6204; 0.8664 0.3538 0.3724; 0.8919 0.3625 0.1215; 0.9118 0.1065 0.8307; 0.8181 0.0901 0.5802; 0.9314 0.0927 0.3342; 0.8164 0.1030 0.0926; 0.6091 0.8365 0.8671; 0.6281 0.8877 0.6231; 0.6144 0.8869 0.3733; 0.6306 0.9076 0.1170; 0.5900 0.6403 0.5972; 0.6840 0.6606 0.3230; 0.5757 0.6484 0.0807; 0.6223 0.3922 0.8758; 0.6379 0.3774 0.6293; 0.6210 0.3987 0.3806; 0.6356 0.3624 0.1247; 0.6488 0.1232 0.8781; 0.5749 0.1488 0.5917; 0.6733 0.1518 0.3362; 0.3551 0.8546 0.8663; 0.3781 0.8638 0.6139; 0.3640 0.8561 0.3667; 0.3859 0.8502 0.1147; 0.4419 0.5883 0.8344; 0.3343 0.6111 0.5963; 0.4313 0.5966 0.3295; 0.3203 0.5906 0.0734; 0.3706 0.3514 0.8816; 0.3843 0.3551 0.6327; 0.3662 0.3621 0.3834; 0.3862 0.3541 0.1315; 0.4255 0.0846 0.8097; 0.3170 0.0934 0.5671; 0.4326 0.0934 0.3209; 0.3441 0.0951 0.0674; 0.1085 0.8932 0.8751; 0.1301 0.8899 0.6234; 0.1169 0.8973 0.3769; 0.1389 0.8920 0.1282; 0.1739 0.6511 0.8320; 0.0726 0.6557 0.5760; 0.1802 0.6571 0.3286; 0.0655 0.6620 0.0775; 0.1185 0.3929 0.8767; 0.1366 0.3967 0.6258; 0.1155 0.3912 0.3743; 0.1376 0.3955 0.1250; 0.1793 0.1596 0.8293; 0.0705 0.1526 0.5830; 0.1853 0.1588 0.3204; 0.0763 0.1548 0.0765"}}, "notes_on_the_results": {"doubts": ["In LDA the polar cell lies 30% of the way from the pure phase to the tetragonal phase, so its piezoelectric constants can be far from an undistorted one's.", "The methods disagree widely on the polar phase's e33, in C/m²: from -0.6 to -0.07.", "In r²SCAN and PBEsol the tetragonal cell has distorted with the cell's own period, and only 52 to 57% of the Hf and Zr that could have eight bonds keep them. That can halve its permittivity. The other methods are in a less distorted form."]}, "run_times": ["one phase's search with PET-MAD, and its r²SCAN+rVV10 relaxations in our DFT code, 3 runs (94 atoms): 1,087 to 1,525 s each on 4 vCPUs (AMD EPYC).", "one phase's search with PET-MAD, and its r²SCAN+rVV10 relaxations in our DFT code, 3 runs (94 atoms): 1,831 to 2,812 s each on 8 vCPUs (AMD EPYC).", "one phase's r²SCAN+rVV10 relaxations in our DFT code as a clamped film, with starts and steps from PET-MAD, 3 runs (94 atoms): 259 to 627 s each on 8 vCPUs (AMD EPYC, Intel Xeon).", "r²SCAN+rVV10 relaxations and responses to fields and strains, for 3 phases, in our DFT code (94 atoms): 3,866 s on 16 vCPUs (Intel Xeon).", "the phases relaxed again in r²SCAN, in our DFT code, with steps from PET-MAD (94 atoms): 166 s on 8 vCPUs (AMD EPYC).", "r²SCAN relaxations and responses to fields and strains, for 3 phases, in our DFT code (94 atoms): 2,006 s on 16 vCPUs (AMD EPYC).", "the phases relaxed again in PBEsol, in our DFT code, with steps from PET-MAD (94 atoms): 369 s on 8 vCPUs (Intel Xeon).", "PBEsol relaxations and responses to fields and strains, for 3 phases, in our DFT code (94 atoms): 1,564 s on 16 vCPUs (Intel Xeon).", "the phases relaxed again in LDA, in our DFT code, with steps from PET-MAD (94 atoms): 164 s on 8 vCPUs (AMD EPYC).", "LDA relaxations and responses to fields and strains, for 3 phases, in our DFT code (94 atoms): 1,610 s on 16 vCPUs (AMD EPYC).", "HSE06 single points in our DFT code, with a search for lower electronic states (94 atoms): 28 s on one H100."]}